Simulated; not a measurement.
{"formula": "LiLa2ReO6", "space_group": "P2_1/c", "property": "relaxed structure and formation energy", "method": {"name": "r²SCAN", "program": "dft", "known_error": "On oxides and halides in our tests, it missed measured formation enthalpies by 0.07 eV per atom and volumes by 1% on average. Its competing phases and elements may have used one too. Put on one zero, their energies agreed within 0.13 meV per atom in nine of ten, but about one magnetic run in fifty ended in another state."}, "notes": ["A learned potential took the relaxation's first steps, and DFT finished it. No distortion of lower symmetry was looked for, except any that an order of spins or orbitals brings, so the crystal may be unstable against one.", "The values with spin–orbit coupling rest on a further run, with no atom moved and the spins started along c. All the others leave it out.", "The hull is built from a list of measured and predicted phases of these elements, in the same method. Most of those were relaxed by a learned potential and then loosely by DFT, which in a few left the potential's cell as it was.", "In our tests the cohesive energies of 22 transition metals missed by 0.4 eV per atom on average, and a compound carries its elements' errors in proportion.", "A label such as O1 counts that element's sites, in the structure's order.", "The formation energy is relative to bcc Li, double hcp La, hcp Re and O₂ molecules.", "Our list of phases has no other structure of this formula, so none was compared.", "Its gap is called direct or indirect in the zone of the magnetic cell, which is twice as large as the crystal's primitive cell and folds its bands.", "The magnetic orders were compared without spin–orbit coupling, which is strong on Re, and can change which is lowest.", "r²SCAN can choose the wrong magnetic order, or give one to a crystal that really has none."], "caution": "Some of these results are doubtful; see the notes after them.", "values": {"formation_energy_eV_per_atom": -2.858, "energy_above_hull_meV_per_atom": 35, "cohesive_energy_eV_per_atom": 6.26, "band_gap_eV": 0.4, "gap_is_direct": false, "least_direct_gap_eV": 0.45, "density_g_per_cm3": 7.53, "volume_Å3_per_atom": 12.5, "magnetic_order": "antiferromagnetic", "kind_of_order_is_decided_in_this_method": true, "net_moment_μB_per_formula_unit": 0.0, "formation_energy_with_spin_orbit_eV_per_atom": -2.855, "band_gap_with_spin_orbit_eV": 0.41, "dimensions_of_bonding": 3, "is_polar": false, "nearest_neighbours_Å": {"Re–O": 1.94, "Li–O": 2.09, "La–O": 2.41}, "neighbours": {"Li": "6 O (2 at 2.09, 2 at 2.11 and 2 at 2.17 Å) [LiO₆ octahedron]", "La": "8 O at 2.41 to 2.78 Å [2 more O at 3.23 to 3.31 Å]", "Re": "6 O (2 at 1.94, 2 at 1.95 and 2 at 2.02 Å) [ReO₆ octahedron]", "O1": "1 Re at 2.02 Å, 1 Li at 2.11 Å and 3 La (1 at 2.41, 1 at 2.64 and 1 at 2.73 Å)", "O2": "1 Re at 1.95 Å, 1 Li at 2.17 Å and 3 La (1 at 2.46, 1 at 2.64 and 1 at 2.78 Å)", "O3": "1 Re at 1.94 Å, 1 Li at 2.09 Å and 2 La at 2.43 and 2.52 Å"}, "shortest_distances_of_other_pairs_Å": {"Li–La": 3.21, "La–Re": 3.24, "La–La": 3.9, "Li–Re": 3.9}, "lowest_mixture_of_other_formulas": [{"formula": "La2ReO5", "space_group": "I4/m", "share_of_atoms": 0.533, "formation_energy_eV_per_atom": -3.068, "structure_is_from": "the Materials Project"}, {"formula": "Li5ReO6", "space_group": "C2/m", "share_of_atoms": 0.24, "formation_energy_eV_per_atom": -2.145, "structure_is_from": "the Materials Project"}, {"formula": "La3ReO8", "space_group": "P2_1/c", "share_of_atoms": 0.16, "formation_energy_eV_per_atom": -3.106, "structure_is_by_analogy": true}, {"formula": "La2O3", "space_group": "P-3m1", "share_of_atoms": 0.067, "formation_energy_eV_per_atom": -3.683, "structure_is_from": "the Materials Project"}], "energy_above_that_mixture_meV_per_atom": 35}, "structure": {"cell": {"a": 5.603, "b": 5.715, "c": 9.555, "beta": 125.19}, "sites": [["Li", "2a", 0, 0, 0], ["La", "4e", 0.2337, 0.0508, 0.747], ["Re", "2d", 0.5, 0, 0.5], ["O", "4e", 0.1653, 0.1995, 0.4541], ["O", "4e", 0.2637, 0.7224, 0.4551], ["O", "4e", 0.3449, 0.0192, 0.259]], "relaxed_in": "r²SCAN", "before_relaxation": {"source": "a calculated one from the Materials Project", "space_group": "P2_1/c", "cell": {"a": 5.564, "b": 5.781, "c": 9.649, "beta": 124.58}, "sites": [["Li", "2a", 0, 0, 0], ["La", "4e", 0.235, 0.0525, 0.7469], ["Re", "2d", 0.5, 0, 0.5], ["O", "4e", 0.1661, 0.1943, 0.4555], ["O", "4e", 0.2609, 0.7184, 0.4504], ["O", "4e", 0.3466, 0.0255, 0.2587]]}}, "measured": ["The measured Weiss temperature is −204 K (quoted by Thompson et al., arXiv:1312.6553, 2013)."], "notes_on_the_results": {"notes": ["Through its 6 O, Li shares faces with 2 La, edges with 4 La, and corners with 2 La and 6 Re. Through its 8 O, La shares faces with 1 Li and 1 Re, edges with 2 Li, 4 La and 2 Re, and corners with 1 Li, 6 La and 1 Re. Through its 6 O, Re shares faces with 2 La, edges with 4 La, and corners with 6 Li and 2 La.", "The relaxed crystal is itself among the listed phases, one from the Materials Project, and the Materials Project or the COD lists a sample in its space group.", "Without a U, the gap in r²SCAN of a compound with moments on an open d shell can be several times too narrow."]}, "run_times": {"relaxation_and_ground_state": ["r²SCAN single point, 6 runs: from 15 s (20 atoms, 72 k-points, light settings) to 97 s (40 atoms, 36 k-points, spin-polarised, light settings) on 4 vCPUs, summing to 4.2 min.", "r²SCAN single point, 10 runs (spin-polarised): from 9 s (20 atoms, 72 k-points, light settings) to 54 s (40 atoms, 96 k-points) on 16 vCPUs (AMD EPYC), summing to 3.4 min.", "r²SCAN relaxation, 2 runs (spin-polarised): 50 s (20 atoms, 150 k-points, 9 steps) and 84 s (40 atoms, 36 k-points, 6 steps) on 16 vCPUs (AMD EPYC).", "r²SCAN single point with band energies, 3 runs (40 atoms, spin-polarised): from 19 s (36 k-points, bands at 14 k-points) to 2.4 min (96 k-points, bands at 174 k-points) on 16 vCPUs (AMD EPYC), summing to 3.4 min.", "r²SCAN+SOC single point with band energies (40 atoms, 36 k-points, bands at 14 k-points): 11 min on 16 vCPUs (AMD EPYC).", "Together these used 5.7 vCPU-hours."]}}